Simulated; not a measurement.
{"formula": "SnMoO4", "space_group": "I4_1md", "property": "band gap", "method": {"name": "HSE06, without phonons or spin–orbit coupling", "program": "dft", "known_error": "In our one test on a magnet of a 4d or 5d metal HSE06's gap was about 2 eV wider than the measured one, and in 44 magnetic insulators of 3d metals it missed by 0.7 eV on average."}, "notes": ["The least direct gap is taken within one spin.", "HSE06 with spin–orbit coupling isn't set up here for magnets.", "Spin–orbit coupling, which is left out, may change this gap.", "Coordinates of k are in the reciprocal axes of the conventional cell.", "The remaining notes are on the crystal's structure and ground state.", "Without a U, r²SCAN can turn an insulating oxide or halide with moments into a metal.", "r²SCAN can give a metal moments that are too large, or that the real one lacks, and can choose the wrong order."], "caution": "Some of these results are doubtful; see the notes after them.", "structure": {"cell": {"a": 6.639, "c": 6.411}, "sites": [["Sn", "4a", 0, 0, 0], ["Mo", "4a", 0, 0, 0.5003], ["O", "8b", 0, 0.1931, 0.251], ["O", "8b", 0, 0.1977, 0.7454]], "relaxed_in": "r²SCAN", "starting_structure": "a calculated one, made by putting other elements into a structure from the Materials Project or the Crystallography Open Database and relaxing it with the learned potential PET-OMat"}, "values": {"band_gap_eV": 0.51, "gap_type": "indirect", "valence_top_at": "zone-boundary point k = (1, 0, 0)", "conduction_bottom_at": "Γ", "least_direct_gap_eV": 1.03, "least_direct_gap_at": "Γ", "band_gap_with_spin_orbit_eV": null}, "ground_state": {"method": "r²SCAN", "program": "dft", "energy_above_hull_meV_per_atom": 72, "band_gap_eV": 0.0, "band_gap_with_spin_orbit_eV": 0.0, "magnetic_order": "ferromagnetic"}, "notes_on_the_results": {"notes": ["Both edges belong to the majority spin.", "HSE06 can hold up moments and open a false gap in a compound of a 4d or 5d metal that is really a metal, as many ruthenates and molybdates are.", "The structure was relaxed as a metal's, since r²SCAN leaves it no gap."]}, "run_times": {"this_property": ["HSE06 single point with band energies, 2 runs (12 atoms, 5×5×5 k-mesh, bands at 4 k-points, spin-polarised): 2.0 to 6.1 min each on 16 vCPUs (Intel Xeon).", "PBEsol+U single point, 5 runs (12 atoms, 3×3×3 k-mesh, spin-polarised): 4 to 16 s each on 4 vCPUs, summing to 51 s.", "PBEsol+U search for the lowest filling of the orbitals (12 atoms, 3×3×3 k-mesh, spin-polarised, light settings): 37 s on 4 vCPUs (Intel Xeon Platinum 8488C).", "Together these used 2.3 vCPU-hours."]}}